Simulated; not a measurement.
{"formula": "Na5Al(PO4)2F2", "space_group": "P-3", "property": "refractive index and optical absorption", "method": {"name": "r²SCAN by independent particles, moved to HSE06's gap, without excitons, local fields, phonons or spin–orbit coupling", "program": "dft", "known_error": "In our tests on 54 crystals with direct gaps over 1.2 eV, it missed the refractive index measured below the gap by 3% on average, while Abbe numbers were about a quarter too high, and absorption near the edge was often only half the measured."}, "notes": ["The onsets share the error of HSE06's gap. In our tests on 19 crystals other than halides to which it gave over 6 eV, HSE06 missed the measured gap, mostly an edge of absorption, by 0.65 eV on average, and was usually too narrow.", "The remaining notes are on the crystal's structure and ground state.", "The gap in r²SCAN is typically 20 to 30% too narrow, by our tests."], "values": {"refractive_index_at_long_wavelengths": 1.51, "electronic_permittivity": 2.27, "refractive_index_at_589_nm": 1.51, "birefringence_at_long_wavelengths": 0.001, "birefringence_at_589_nm": 0.001, "abbe_number": 85, "onset_of_direct_absorption_at_1_per_μm_eV": 7.88, "onset_above_band_gap_eV": 1.2, "onset_of_direct_absorption_at_10_per_μm_eV": 8.51, "direct_absorption_at_589_nm_per_μm": 0, "efficiency_of_an_ideal_solar_cell_0.5_μm_thick_by_direct_absorption_percent": 0.0}, "structure": {"cell": {"a": 10.439, "c": 6.58}, "sites": [["Na", "1a", 0, 0, 0], ["Na", "1b", 0, 0, 0.5], ["Na", "2d", "1/3", "2/3", 0.0862], ["Na", "2d", "1/3", "2/3", 0.5249], ["Na", "3e", 0.5, 0, 0], ["Na", "6g", 0.1452, 0.3152, 0.2666], ["Al", "3f", 0.5, 0, 0.5], ["P", "6g", 0.1843, 0.3705, 0.75], ["O", "6g", 0.0787, 0.6498, 0.7018], ["O", "6g", 0.0975, 0.201, 0.7436], ["O", "6g", 0.1277, 0.4316, 0.5782], ["O", "6g", 0.1746, 0.4316, 0.9562], ["F", "6g", 0.1376, 0.6176, 0.3105]], "relaxed_in": "r²SCAN", "starting_structure": "a calculated one from the Materials Project"}, "ground_state": {"method": "r²SCAN", "program": "dft", "energy_above_hull_meV_per_atom": 0, "magnetic_order": "none"}, "notes_on_the_results": {"notes": ["Every transition is moved up by 1.13 eV, which makes the least direct gap 6.68 eV, as in HSE06. That is also its band gap.", "The transition across r²SCAN's least direct gap, at Γ, is forbidden or nearly so: its Kane energy 2|p|²/m is under 0.01 eV. The first transition at that point whose mean Kane energy is 1 eV or more lies 1.56 eV higher.", "Direct absorption that is under 1 per μm, but can still matter in a thick piece, begins at the least direct gap of 6.68 eV.", "Some polarisation reaches 1 per μm at 7.85 eV, and at 7.93 eV all of them do, a spread of 0.08 eV. By axis, it is first reached at 7.85 eV across c and 7.93 eV along c.", "Up to 14 eV, the mean ε₂, smoothed by 0.1 eV, has a peak of 2.5 at 13.5 eV."]}, "run_times": {"this_property": ["HSE06 single point with band energies (54 atoms, 9 k-points, bands at 3 k-points): 44 s on 16 vCPUs (AMD EPYC).", "r²SCAN single point with independent-particle optics (54 atoms, 36 k-points, 331 bands, k·p interpolation between the k-points): 71 s on 16 vCPUs (AMD EPYC).", "r²SCAN single point with independent-particle optics (54 atoms, 36 k-points, 1 k-point for the optics, 101 empty bands): 28 s on 16 vCPUs (AMD EPYC).", "Together these used 38 vCPU-minutes."]}}